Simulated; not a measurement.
{"formula": "LiCa3OsO6", "space_group": "R-3c", "property": "relaxed structure and ground state", "method": {"name": "PBEsol", "program": "dft", "in_general": "The crystal is relaxed with density functional theory in a plane-wave PAW code, using PBEsol, a GGA functional, with spin. DFT starts from a learned potential's guess (PET-MAD or PET-OMat) where that lies near the starting structure, and from the starting structure too where the guess goes far. A few collinear magnetic orders are tried wherever a moment survives, and the relaxation keeps the starting symmetry unless such an order lowers it. All this is at 0 K, for perfectly ordered crystals, without zero-point energy, spin–orbit coupling, a Hubbard U or long-range dispersion forces."}, "structure": {"cell": {"a": 9.187, "c": 10.692}, "sites": [["Li", "6a", 0, 0, 0.25], ["Ca", "18e", 0.3552, 0, 0.25], ["Os", "6b", 0, 0, 0], ["O", "36f", 0.0272, 0.1846, 0.3931]], "relaxed_in": "PBEsol", "starting_structure": "a measured one from the Crystallography Open Database", "before_relaxation": {"space_group": "R-3c", "cell": {"a": 9.274, "c": 10.78}, "sites": [["Li", "6a", 0, 0, 0.25], ["Ca", "18e", 0.3543, 0, 0.25], ["Os", "6b", 0, 0, 0], ["O", "36f", 0.0277, 0.1835, 0.3943]]}}, "values": {"volume_Å3_per_atom": 11.84, "density_g_per_cm3": 5.27, "formation_energy_eV_per_atom": -2.356, "band_gap_eV": 0.67, "least_direct_gap_eV": 0.67, "magnetic_order": "antiferromagnetic", "net_spin_moment_μB_per_formula_unit": 0.0, "largest_atomic_spin_moment_μB": 1.15}, "measured": ["Measured at 290 K: a = 9.274 Å and c = 10.780 Å (Shi et al., Journal of the American Chemical Society, 2010; COD 4102563). The relaxed volume is 2.7% smaller. In the measured cell, the relaxed fractional coordinates put every atom within 0.02 Å of its measured place."], "notes_on_the_results": {"notes": ["Relaxed LiCa₃OsO₆: space group R-3c, 22 atoms in the primitive cell, 11.84 Å³ per atom, 5.27 g/cm³", "Neighbours: Li has 6 O at 2.20 Å [distorted LiO₆ trigonal prism]. Ca has 8 O (2 at 2.29, 4 at 2.46 and 2 at 2.71 Å). Os has 6 O at 1.95 Å [OsO₆ octahedron]. O has 1 Os at 1.95 Å, 1 Li at 2.20 Å and 4 Ca (1 at 2.29, 2 at 2.46 and 1 at 2.71 Å). The shortest Li–Os distance is 2.67 Å, Ca–Os 3.10 Å, Li–Ca 3.26 Å and Ca–Ca 3.46 Å.", "Formation energy: −2.356 eV per atom, from bcc Li (space group Im-3m), fcc Ca (space group Fm-3m), hcp Os (space group P6_3/mmc) and O₂ molecules.", "Magnetism: antiferromagnetic, with no net moment. Spins are opposed in all of the Os–Os pairs at 5.35 Å and in all at 5.60 Å. The spins form alternating (101) layers, 3.2 Å apart. The moments within atomic spheres, whose radii are about 0.4 of each atom's shortest bond and so grow with it, are Os ±1.15, O ±0.10 μB.", "This is the lowest state found from seven collinear starts. On the structure relaxed from parallel spins, rougher runs with fewer k-points give the states these energies in meV per Os, by the share of Os–Os pairs that are opposed: this order (all at 5.36 Å, all at 5.60 Å and none at 6.40 Å), −104; all at 5.36 Å, 1/3 at 5.60 Å and 2/3 at 6.40 Å, −76; half at 5.36 Å, half at 5.60 Å and all at 6.40 Å, −69; half at 5.36 Å, half at 5.60 Å and 1/3 at 6.40 Å, −61; parallel, 0. With each relaxed and with the full k-points, this state lies 106 meV per Os below parallel spins. The list leaves out further states, from −49 up. In the list, the state at 0 is a metal.", "Band gap (PBEsol): 0.67 eV, direct, at the zone-boundary point k = (0.5, 0, 0.5). Here k is in the reciprocal axes of the conventional cell."]}, "run_times": {"this_calculation": ["The learned potential PET-MAD, first guess at the structure, which DFT may not use (22 atoms): 15 s on 4 vCPUs (Intel Xeon).", "PBEsol single point, 6 runs (22 atoms): from 15 s (108 k-points, light settings) to 25 s (108 k-points, spin-polarised, light settings) on 4 vCPUs (Intel Xeon), summing to 2.2 min.", "PBEsol single point, 6 runs (spin-polarised): from 15 s (22 atoms, 175 k-points) to 55 s (44 atoms, 54 k-points, light settings) on 16 vCPUs, summing to 2.5 min.", "PBEsol relaxation, 2 runs (22 atoms, spin-polarised, 5 steps): 19 s (175 k-points) and 19 s (108 k-points) on 16 vCPUs (Intel Xeon).", "PBEsol single point with band energies, 3 runs (22 atoms, 175 k-points, spin-polarised): from 14 s (bands at 19 k-points) to 36 s (bands at 90 k-points) on 16 vCPUs (Intel Xeon), summing to 80 s.", "Together these used 81 vCPU-minutes."]}}